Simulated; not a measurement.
{"formula": "CrVO3", "space_group": "C2", "property": "refractive index and optical absorption", "method": {"name": "r²SCAN+U by independent particles, moved to HSE06's gap, without excitons, local fields, phonons or spin–orbit coupling", "program": "dft", "known_error": "We have no test on magnets, and in our tests on 54 other crystals with direct gaps over 1.2 eV, it missed the refractive index measured below the gap by 3% on average."}, "notes": ["The onsets share the error of HSE06's gap. In our tests on 44 magnetic insulators of 3d metals, HSE06 missed the measured gap, mostly an edge of absorption, by 0.7 eV on average, and was usually too wide.", "Coordinates of k are in the reciprocal axes of the conventional cell.", "The remaining notes are on the crystal's structure and ground state.", "In our tests on oxides, the gap in r²SCAN with a U missed measured ones by 0.5 eV on average, and was about as often too wide as too narrow.", "r²SCAN+U can choose the wrong magnetic order, or give one to a crystal that really has none."], "caution": "Some of these results are doubtful; see the notes after them.", "values": {"refractive_index_at_long_wavelengths": 2.33, "electronic_permittivity": 5.43, "refractive_index_at_589_nm": 2.45, "refractive_index_at_589_nm_by_polarisation": {"along b": 2.4, "perpendicular to the bc plane": 2.44, "along c": 2.52}, "birefringence_at_long_wavelengths": 0.077, "birefringence_at_589_nm": 0.118, "abbe_number": 11, "onset_of_direct_absorption_at_1_per_μm_eV": 2.89, "onset_above_band_gap_eV": 0.07, "onset_of_direct_absorption_at_10_per_μm_eV": 3.06, "direct_absorption_at_589_nm_per_μm": 0, "efficiency_of_an_ideal_solar_cell_0.5_μm_thick_by_direct_absorption_percent": 5.6}, "structure": {"cell": {"a": 9.583, "b": 5.006, "c": 8.656, "beta": 106.99}, "sites": [["Cr", "4c", 0.1043, 0, 0.1984], ["Cr", "4c", 0.1462, 0.0049, 0.5491], ["V", "4c", 0.0982, 0.5036, 0.6997], ["V", "4c", 0.1503, 0.4959, 0.0506], ["O", "2a", 0, 0.1854, 0], ["O", "2b", 0, 0.7038, 0.5], ["O", "4c", 0.0019, 0.1553, 0.347], ["O", "4c", -0.0005, 0.6569, 0.1507], ["O", "4c", 0.2518, 0.8528, 0.0986], ["O", "4c", 0.2486, 0.3119, 0.2509], ["O", "4c", 0.251, 0.3519, 0.5975]], "relaxed_in": "r²SCAN+U (U = 1 eV on Cr and 1 eV on V)", "starting_structure": "a calculated one from the Materials Project"}, "ground_state": {"method": "r²SCAN+U", "program": "dft", "energy_above_hull_meV_per_atom": 7, "magnetic_order": "antiferromagnetic"}, "notes_on_the_results": {"notes": ["Every transition is moved up by 1.46 eV, which makes the least direct gap 2.88 eV, as in HSE06. The band gap in HSE06 is 2.82 eV, and without phonons nothing is absorbed between the two.", "The transition across r²SCAN+U's least direct gap, at the zone-boundary point k = (0.5, 0.5, 0), is weak: its Kane energy 2|p|²/m is 0.01 eV, as a mean over polarisations. No transition at that point up to 3.0 eV higher has a mean Kane energy of 1 eV.", "The polarisations' onsets lie close together: their spread, from where one reaches 1 per μm to where all do, is 0.03 eV.", "Up to 10 eV, the mean ε₂, smoothed by 0.1 eV, has peaks of 2.1 at 3.2 eV, 5.8 at 4.3 eV and 6.7 at 7.6 eV.", "Sunlight (AM1.5G) offers 2.9 mA/cm² above the band gap of 2.82 eV, of which a film 500 nm thick on a mirror, with no reflection at its front, absorbs 2.4 by direct transitions. With only the radiative loss of a perfect absorber with that gap, a film's efficiency would be 5.6%. That is as uncertain as the absorption near the edge.", "The shift exceeds the gap that it corrects, so the strength of the absorption near the edge is uncertain. Where that absorption is strong, the index is uncertain too, even at long wavelengths. In a magnet one shift for all transitions is crude, and those within an ion's own shell, which colour many such crystals, are missing.", "The remaining notes are on the crystal's structure and ground state.", "In rougher runs, whose k-points may differ, another magnetic order lies only 0.5 meV per Cr or V atom above the one that is given, and has a gap in r²SCAN+U that is about 0.4 eV narrower."]}, "run_times": {"this_property": ["HSE06 single point with band energies (20 atoms, 48 k-points, bands at 6 k-points, spin-polarised): 3.5 min on 16 vCPUs (Intel Xeon).", "r²SCAN+U single point with independent-particle optics (20 atoms, 240 k-points, 179 bands, k·p interpolation between the k-points, spin-polarised): 4.5 min on 16 vCPUs (Intel Xeon).", "r²SCAN+U single point with independent-particle optics (20 atoms, 240 k-points, 1 k-point for the optics, 65 empty bands, spin-polarised): 4.9 min on 16 vCPUs (Intel Xeon).", "Together these used 3.5 vCPU-hours."]}}